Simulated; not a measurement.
{"formula": "YRh3Si2", "space_group": "P6/mmm", "property": "plasma frequency and Fermi velocity", "method": {"name": "r²SCAN", "program": "The DFT code and BoltzTraP2 26.3.1", "known_error": "In our tests on 28 metals, its plasma frequencies missed the measured ones by 13% in the median and were mostly too high, most of all in the magnets Fe and FeSn, at 1.7 and 2.6 times the measured."}, "notes": ["BoltzTraP2 interpolated the bands from 1159 irreducible k-points. The sums over the Fermi surface are at 300 K, without spin–orbit coupling. The plasma frequency is Drude's, unscreened. All electrons are taken to have one mean free path λ, which isn't calculated. Correlations that make electrons heavier are left out.", "The remaining notes are on the crystal's structure and ground state.", "A real form can lie above another if it is made at high pressure or temperature. DFT can also misrank two forms, as r²SCAN puts rutile above anatase, and hcp Co above bcc."], "caution": "The crystal's structure or ground state is in some doubt; see the notes after the results.", "structure": {"cell": {"a": 5.495, "c": 3.638}, "sites": [["Y", "1a", 0, 0, 0], ["Rh", "3g", 0.5, 0, 0.5], ["Si", "2c", "1/3", "2/3", 0]], "relaxed_in": "r²SCAN", "starting_structure": "a calculated one from the Materials Project"}, "values": {"plasma_frequency_eV": 4.94, "rms_fermi_velocity_1e5_m_per_s": 7.79, "resistivity_times_mean_free_path_1e-16_ohm_m2": 17.0, "lowest_plasma_frequency_eV": 2.83, "highest_plasma_frequency_eV": 7.56, "resistivity_times_mean_free_path_along_best_axis_1e-16_ohm_m2": 8.03, "resistivity_times_mean_free_path_along_worst_axis_1e-16_ohm_m2": 38.6}, "ground_state": {"method": "r²SCAN", "program": "dft", "energy_above_hull_meV_per_atom": 48, "magnetic_order": "none"}, "notes_on_the_results": {"notes": ["The plasma frequency is 2.83 eV in the ab plane and 7.56 along c, with a root mean square of 4.94. On their own k-mesh, these sums have 0.24 states per eV and atom at the Fermi level.", "The resistivity times λ is 38.6 × 10⁻¹⁶ Ω m² in the ab plane and 8.03 along c, with a harmonic mean of 17.0.", "The remaining notes are on the crystal's structure and ground state.", "The crystal lies 48 meV per atom above another structure of this formula, one from the Materials Project in space group Imma."]}, "run_times": {"this_property": ["r²SCAN single point with band energies, 5 runs (6 atoms, 539 k-points): from 10 s (bands at 84 k-points) to 17 s (bands at 320 k-points) on 4 vCPUs (AMD EPYC), summing to 72 s.", "r²SCAN single point with band energies, 2 runs (6 atoms, 539 k-points): 6 s (bands at 429 k-points) and 12 s (bands at 1,159 k-points) on 16 vCPUs (AMD EPYC).", "BoltzTraP2, band interpolation and Boltzmann transport, 4 runs (6 atoms, 4 bands): from 8 s (190 irreducible k-points) to 17 s (1,159 irreducible k-points) on 4 vCPUs (Intel Xeon), summing to 44 s.", "Together these used 13 vCPU-minutes."]}}